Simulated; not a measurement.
{"formula": "Sr2In7Ge", "space_group": "P-4m2", "property": "electric field gradients and quadrupole couplings", "method": {"name": "r²SCAN", "program": "dft", "known_error": "In our tests on 74 crystals, 83 quadrupole couplings of various elements lay typically 10% from the measured ones, and within 25% four times in five, though small ones can be far off."}, "notes": ["The gradients are for atoms at rest. Vzz is the tensor's principal value of largest size. A coupling is the size of eQVzz/h, for the isotope's tabulated quadrupole moment Q (Stone, IAEA, INDC(NDS)-0833, 2021). A site's number counts its element's sites in the structure's order.", "Spin–orbit coupling is left out, which can move the gradients at and beside In. In our tests it moved some heavy elements' by next to nothing, and Bi's in Bi₂Se₃ by over half."], "caution": "Some of these results are doubtful; see the notes after them.", "values": {"sites": {"Sr": {"Vzz_1e21_V_per_m2": 0.84, "asymmetry": 0.8, "isotope": "87Sr", "quadrupole_coupling_size_MHz": 6.21, "highest_NQR_line_MHz": 0.98}, "In1": {"Vzz_1e21_V_per_m2": -7.87, "asymmetry": 0.0, "Vzz_axis": "along c", "isotope": "115In", "quadrupole_coupling_size_MHz": 147, "highest_NQR_line_MHz": 24.5}, "In2": {"Vzz_1e21_V_per_m2": -9.13, "asymmetry": 0.0, "Vzz_axis": "along c", "isotope": "115In", "quadrupole_coupling_size_MHz": 170, "highest_NQR_line_MHz": 28.4}, "In3": {"Vzz_1e21_V_per_m2": -9.18, "asymmetry": 0.0, "Vzz_axis": "along c", "isotope": "115In", "quadrupole_coupling_size_MHz": 171, "highest_NQR_line_MHz": 28.6}, "In4": {"Vzz_1e21_V_per_m2": 7.51, "asymmetry": 0.22, "Vzz_axis": "at right angles to c", "isotope": "115In", "quadrupole_coupling_size_MHz": 140, "highest_NQR_line_MHz": 23.3}, "In5": {"Vzz_1e21_V_per_m2": -4.06, "asymmetry": 0.11, "Vzz_axis": "along c (towards a neighbouring In)", "isotope": "115In", "quadrupole_coupling_size_MHz": 75.8, "highest_NQR_line_MHz": 12.6}, "Ge": {"Vzz_1e21_V_per_m2": -8.55, "asymmetry": 0.0, "isotope": "73Ge", "quadrupole_coupling_size_MHz": 40.5, "highest_NQR_line_MHz": 6.75}}}, "structure": {"cell": {"a": 4.944, "c": 11.727}, "sites": [["Sr", "2g", 0, 0.5, 0.261], ["In", "1a", 0, 0, 0], ["In", "1b", 0.5, 0.5, 0], ["In", "1c", 0.5, 0.5, 0.5], ["In", "2g", 0, 0.5, 0.6244], ["In", "2g", 0, 0.5, 0.8624], ["Ge", "1d", 0, 0, 0.5]], "relaxed_in": "r²SCAN", "starting_structure": "a guess, made by putting other elements into a known structure and scaling its cell"}, "ground_state": {"method": "r²SCAN", "program": "dft", "energy_above_hull_meV_per_atom": 48, "magnetic_order": "none"}, "notes_on_the_results": {"notes": ["By Löwdin's projections, In1's p orbital along the axis of Vzz holds 0.76 electrons, and the two across it 0.60 each on average; In2's p orbital along the axis of Vzz holds 0.76 electrons, and the two across it 0.60 each on average; In3's p orbital along the axis of Vzz holds 0.79 electrons, and the two across it 0.62 each on average. These counts move charge from anions to cations, so they compare only between sites with like neighbours, and to about 0.03 electron. In our tests an imbalance of under 0.2 electron followed the gradient poorly.", "At Sr and Ge, a coarser mesh of k-points may change the gradient by up to a quarter, or by 0.04 × 10²¹ V/m² where it is small."]}, "run_times": {"this_property": ["r²SCAN single point with electric field gradients, 2 runs (10 atoms): 14 s (648 k-points) and 28 s (1,440 k-points) on 16 vCPUs (AMD EPYC).", "r²SCAN single point (10 atoms, 294 k-points): 30 s on 4 vCPUs (AMD EPYC).", "Together these used 13 vCPU-minutes."]}}